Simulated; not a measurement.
{"formula": "Tl3AcSc2Te6", "space_group": "C2/m", "property": "orbital make-up of the electronic states", "method": {"name": "r²SCAN+rVV10, with Löwdin's projections of the states", "program": "our DFT code", "known_error": "In our tests on 61 crystals, our DFT code and VASP agreed within 0.05 eV on a centre and 1 point on a share nine times in ten, but another choice of orbitals often changes a share by 10 to 60% of itself, and typically moves a centre by 0.1 eV, or by 0.3 for an early metal's d and 0.7 for a metal's p."}, "notes": ["Our DFT code projects the states on free atoms' orbitals, made orthogonal by Löwdin's method, and our own script averages over energy, so counts and shares are approximate.", "A shell's centre is the mean energy of the middle 80% of its filled states, over all its element's atoms, and its marks are the means around their 10% and 90% points. Its count includes its share of the bonds, so a formally empty shell has one too.", "Energies are from the valence-band top, and states are counted down to −12 eV, or −17 for Tl 6s, Tl 6p, Sc 3d, Ac 6d, Te 5s and Te 5p. A shell may have gaps between its marks, so its centre is a mean and needn't be a level. Weight in a distant band can pull a mark far out, and the centre too.", "The shares of the highest filled and the lowest empty state are means over any states that are degenerate with them. Those within 0.3 eV can differ, since a flatter band nearby can outweigh that state.", "The rest of the states lies in shells that aren't named, such as most elements' outer s, or in no orbital, as between the atoms. Most metals' empty p shells aren't projected on, so their neighbours' counts and shares take in part of that weight.", "The d shells of Sc and Ac are wide enough to take in part of the neighbours' states, so their weight in the filled states can be too high.", "The f shell of Ac is empty in the free atom, so its count is mixed in from other states, and its weight in the filled states depends much on the projection.", "These states are calculated without spin–orbit coupling, which would split Te 5p and Tl 6p.", "The remaining notes are on the crystal's structure and ground state.", "Without spin–orbit coupling, a narrow gap in r²SCAN+rVV10 of a compound of Sb, Te, Hg or Tl can be too wide as well as too narrow.", "With spin–orbit coupling a gap in r²SCAN+rVV10 is usually too narrow, so it needn't be nearer the real one than the gap without."], "values": {"filled_shells": {"Tl 6s": {"electrons_per_atom": 1.9, "centre_eV": -5.49, "lower_mark_eV": -6.7, "upper_mark_eV": -1.7}, "Tl 6p": {"electrons_per_atom": 1.1, "centre_eV": null, "lower_mark_eV": null, "upper_mark_eV": -2.0}, "Sc 3d": {"electrons_per_atom": 1.6, "centre_eV": -2.62, "lower_mark_eV": null, "upper_mark_eV": -1.6}, "Ac 6d": {"electrons_per_atom": 1.9, "centre_eV": null, "lower_mark_eV": null, "upper_mark_eV": -1.7}, "Ac 5f": {"electrons_per_atom": 0.5, "centre_eV": -3.63, "lower_mark_eV": -10.7, "upper_mark_eV": -1.3}, "Te 5s": {"electrons_per_atom": 1.7, "centre_eV": -11.21, "lower_mark_eV": -12.0, "upper_mark_eV": -9.8}, "Te 5p": {"electrons_per_atom": 4.5, "centre_eV": -2.72, "lower_mark_eV": -4.6, "upper_mark_eV": -1.5}}, "shares_within_0.3_eV_of_the_valence_band_top_percent": {"Te 5p": 70, "Tl 6s": 20, "Sc 3d": 3, "Ac 5f": 2, "Tl 6p": 2, "Te 5s": 1, "the rest": 1}, "shares_within_0.3_eV_of_the_conduction_band_bottom_percent": {"Sc 3d": 67, "Ac 6d": 16, "Te 5p": 6, "Tl 6p": 4, "Te 5s": 1, "Ac 5f": 1, "the rest": 7}, "shares_of_the_highest_filled_state_percent": {"Te 5p": 73, "Tl 6s": 21, "Ac 5f": 3, "Sc 3d": 1, "Te 5s": 1, "Tl 6p": 1, "the rest": 1}, "shares_of_the_lowest_empty_state_percent": {"Sc 3d": 60, "Ac 6d": 20, "Te 5p": 6, "Tl 6p": 4, "Te 5s": 1, "Tl 6s": 1, "the rest": 8}}, "structure": {"cell": {"a": 7.68, "b": 13.216, "c": 8.42, "beta": 107.6}, "sites": [["Tl", "2a", 0, 0, 0], ["Tl", "4g", 0, 0.3451, 0], ["Sc", "4h", 0, 0.1679, 0.5], ["Ac", "2d", 0, 0.5, 0.5], ["Te", "4i", 0.2033, 0, 0.7059], ["Te", "8j", 0.2453, 0.1824, 0.2836]], "relaxed_in": "r²SCAN+rVV10", "starting_structure": "a calculated one from the Alexandria database"}, "ground_state": {"method": "r²SCAN+rVV10", "program": "our DFT code", "energy_above_hull_meV_per_atom": 34, "magnetic_order": "none"}, "notes_on_the_results": {"notes": ["Part of Tl 6p lies far down, among the s bands, which pull its lower mark down to −11.4 eV, and can pull its centre too, which comes out at −4.65 eV, so neither is given as a value.", "Part of Ac 6d lies far down, among the s bands, which pull its lower mark down to −11.2 eV, and can pull its centre too, which comes out at −3.99 eV, so neither is given as a value.", "Part of Sc 3d lies far down, among the s bands, which pull its lower mark down to −6.9 eV, so that isn't given as a value."]}, "run_times": {"this_property": ["Our DFT code, r²SCAN+rVV10 single point with density of states (12 atoms, 100 k-points, 567-point k-mesh for the density of states): 73 s on 16 vCPUs (Intel Xeon)."]}}